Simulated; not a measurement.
{"material": "amorphous In₆₇Sn₁₈Zn₉Al₆ oxide", "nominal_atomic_percent": {"Al": 2.36, "In": 26.33, "O": 60.71, "Sn": 7.07, "Zn": 3.54}, "how_its_cells_were_made": "The learned potential PET-MAD-S 1.6 cooled 6 melts of about 99 atoms (starting temperature 3100 to 3600 K) at 68 to 220 K/ps, with its pressure corrected to DFT's, to 45% of their starting temperature, and then to 300 K in a few ps. VASP, in r²SCAN+rVV10 without spin, then relaxed each glass's atoms and volume at 0 K. Springs kept the hot anions from pairing. So fast a quench leaves more disorder than a real glass has, and the composition may really crystallise or unmix.", "cell": "Number 1 of 6. One cell's values scatter about the glass's.", "atoms_in_the_cell": {"Al": 2, "In": 26, "O": 60, "Sn": 7, "Zn": 4}, "structure": {"method": "A learned potential's quench, last relaxed in r²SCAN+rVV10 by our DFT code.", "cubic_cell_side_angstrom": 10.839, "positions_angstrom": {"Al": [[8.58, 8.58, 5.01], [9.12, 7.36, 7.86]], "In": [[10.46, 2.27, 8.15], [0.02, 0.23, 5.19], [7.67, 0.66, 5.56], [7.88, 10.81, 2.42], [6.91, 10.67, 10.06], [8.73, 5.07, 5.68], [5.96, 6.94, 3.76], [3.66, 6.12, 6.29], [10.05, 10.1, 8.02], [0.08, 8.97, 2.37], [7.55, 7.43, 0.84], [1.83, 10.49, 10.53], [2.54, 0.28, 7.28], [5.16, 5.24, 0.52], [7.4, 3.63, 9.57], [1.77, 3.71, 0.32], [1.33, 3.32, 5.6], [6.91, 3.03, 2.69], [3.07, 8.96, 4.36], [9.84, 1.36, 0.34], [6.04, 8.53, 6.8], [1.9, 1.08, 2.58], [5.98, 3.8, 6.07], [10.37, 3.4, 2.82], [4.35, 8.55, 9.5], [4.66, 1.99, 0.18]], "O": [[1.38, 10.18, 3.8], [6.82, 8.9, 2.53], [3.96, 6.91, 10.74], [7.52, 3.67, 4.59], [8.58, 10.52, 0.42], [6.61, 1.01, 3.77], [0.19, 0.53, 9.41], [6.3, 3.39, 0.73], [0.39, 0.06, 1.42], [6.82, 5.61, 10.09], [6.18, 1.79, 9.44], [4.79, 4.65, 7.54], [4.05, 8.13, 2.54], [1.17, 5.79, 0.62], [1.01, 3.62, 9.14], [1.96, 5.06, 4.54], [7.53, 4.35, 7.41], [4.83, 2.7, 2.94], [9.8, 8.44, 9.19], [7.02, 9.55, 5.37], [9.58, 7.6, 1.11], [8.72, 2.02, 2.25], [7.71, 6.93, 4.96], [1.07, 1.6, 6.72], [3.7, 5.4, 2.07], [3.81, 9.93, 0.16], [4.59, 7.36, 7.83], [2.59, 9.55, 8.7], [10.64, 3.2, 0.82], [3.28, 2.58, 4.99], [4.86, 5.09, 4.72], [9.69, 5.92, 9.09], [9.29, 0.87, 6.8], [3.76, 3.86, 10.39], [4.72, 7.79, 5.19], [10.07, 8.04, 4.1], [10.29, 6.43, 6.55], [0.37, 2.0, 4.11], [9.16, 8.77, 6.69], [0.86, 9.85, 6.72], [5.84, 1.69, 6.16], [3.52, 1.69, 8.43], [3.88, 10.81, 2.99], [6.19, 8.73, 10.77], [9.1, 10.37, 4.16], [10.36, 3.86, 6.73], [5.99, 0.5, 1.09], [1.96, 3.23, 2.46], [1.32, 8.48, 0.52], [1.34, 6.87, 8.82], [1.55, 7.48, 3.04], [2.61, 1.5, 0.53], [8.91, 2.27, 9.51], [5.81, 10.06, 8.34], [10.13, 5.05, 4.04], [3.83, 10.56, 5.69], [6.56, 6.03, 2.02], [2.05, 7.51, 5.75], [2.21, 4.73, 7.09], [7.38, 7.28, 7.83]], "Sn": [[0.46, 5.23, 8.01], [0.0, 7.14, 10.4], [0.55, 6.59, 4.61], [3.47, 4.1, 3.53], [4.66, 1.16, 4.45], [5.07, 9.62, 1.66], [2.64, 7.01, 1.39]], "Zn": [[1.63, 8.24, 7.53], [3.28, 3.63, 8.43], [5.25, 1.07, 7.9], [6.14, 5.91, 8.28]]}}, "density": {"method": "The volume that VASP's r²SCAN+rVV10 gave after the learned potential's quench.", "known_error": "It was 4% from the measured density (root mean square) in 45 oxide glasses and dense films.", "g_per_cm3": 6.64}, "thermal_conductivity": {"method": "Calculated by the harmonic theory of Allen and Feldman, in r²SCAN+rVV10 without spin, by our plane-wave PAW DFT code. That relaxed the cell's atoms again at its volume, to 0.003 eV/Å, and found its force constants by perturbation theory, at 500 eV and Γ. They were interpolated to 4×4×4 wavevectors, with the long-ranged forces of the Born charges. A mode's diffusivity sums its couplings to the others by the heat flux, and we gave that sum's delta function a Gaussian's standard deviation of 1.1 meV, which is four spacings of the lower half of the modes. The modes have Bose–Einstein statistics, and the structure is frozen at every temperature. Anharmonicity, the long free paths of sound waves, any electrons' heat and a film's interfaces are left out.", "known_error": "It usually reads low, and it failed its check on films. For about 55 bulk oxide glasses at room temperature, it gave a median 0.8 of the measured value, and 0.65 to 1.1 for eight in ten. About a quarter of those were measured as diffusivities, which we multiplied by our own heat capacities. For 19 oxide and nitride films the median was 0.8 too, but that range was 0.5 to 1.6, and it predicted the changes between one laboratory's films no better than assuming none. In–Zn and In–Ga–Zn oxides read 0.45 to 0.75, and no oxide of Hf or Zr could be checked. Other temperatures are nearly unchecked, and the cold values can be much lower still, as Si₃N₄'s was at 100 K.", "at_300_k_w_per_m_k": 0.801, "along_x_y_and_z_at_300_k_w_per_m_k": [0.767, 0.815, 0.821], "by_temperature_w_per_m_k": {"100 K": 0.434, "150 K": 0.578, "200 K": 0.681, "250 K": 0.752, "300 K": 0.801, "400 K": 0.86, "500 K": 0.892, "600 K": 0.91}}, "dielectric_response": {"method": "Perturbation theory in r²SCAN+rVV10 by our DFT code, on a shifted 2×2×2 mesh, with the ions' part from the harmonic modes at Γ. One soft mode can dominate that part in a cell.", "known_error": "These weren't themselves checked against measurements. In 356 oxide cells both constants were a median 2% above those of a method in VASP, whose static constant erred by about 25% against measured oxides. That one was 1.6 to 1.8 times too high for five of nine films with much La or Zr, and only 0.4 to 0.6 of the four highest measured constants, those of Nb₂O₅, SrTa₂O₆, LaLuO₃ and a bismuth borate.", "electronic_dielectric_constant": 4.38, "static_dielectric_constant": 15.1, "mean_born_charges_e": {"Al": 2.95, "In": 3.27, "O": -2.12, "Sn": 3.99, "Zn": 2.12}}, "notes_on_the_results": {"remarks": ["1 of the 6 melts showed Bragg peaks at first, and ended amorphous only when cooled again, faster."]}, "run_times": ["r²SCAN+rVV10 relaxation, perturbation theory with a field and Allen–Feldman sums in our DFT code (99 atoms): 695 s on 16 vCPUs (Intel Xeon)."]}